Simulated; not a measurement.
{"formula": "LaOF", "space_group": "P4/nmm", "property": "large polarons", "method": {"name": "r²SCAN, by Fröhlich's model and Feynman's solution of it, from the band masses, the Born charges and the vibrations at Γ", "program": "dft", "known_error": "In our tests on six simple semiconductors and halides, the electrons' coupling lay within 20% of the value that follows from measurements in five (listed by Devreese, arXiv:cond-mat/0004497) and was half of it in CuCl (whose measured phonon we took from memory), and holes, edges of d or f bands and compounds of Pb, Bi or Po weren't tested."}, "notes": ["Masses are in electron masses, at the polar phonons' energy from each band edge, and α is the Fröhlich coupling. The model leaves out short-range forces, which can trap a carrier whatever its α.", "Here k is in the reciprocal vectors of the cell that is given.", "The remaining notes are on the crystal's structure and ground state.", "The gap in r²SCAN is typically 20 to 30% too narrow, by our tests."], "structure": {"origin_choice": 2, "cell": {"a": 4.076, "c": 5.825}, "sites": [["La", "2c", 0.25, 0.25, 0.2156], ["O", "2a", 0.75, 0.25, 0], ["F", "2b", 0.75, 0.25, 0.5]], "relaxed_in": "r²SCAN", "starting_structure": "a calculated one from the Materials Project"}, "values": {"electron_frohlich_coupling": 7.28, "electron_polaron_binding_meV": null, "electron_polaron_mass_m_e": null, "hole_frohlich_coupling": 5.66, "hole_polaron_binding_meV": null, "hole_polaron_mass_m_e": null, "mean_longitudinal_polar_phonon_meV": 60}, "ground_state": {"method": "r²SCAN", "program": "dft", "energy_above_hull_meV_per_atom": 0, "magnetic_order": "none"}, "notes_on_the_results": {"notes": ["ε∞ is 3.38 and ε₀ is 14.2, and 1/ε∞ − 1/ε₀, as a mean over directions, is 0.225. The longitudinal polar modes that screen most lie between 50 and 67 meV.", "Electrons, at a point near k = (0.43, 0.43, 0.5): the conductivity mass is 3.5, and α uses ⟨√m⟩² = 4.5. Summed over the polar modes, α is 7.28, and with a mean phonon of 60 meV the length √(ħ/2mω) is 3.8 Å. The polaron is bound by 508 meV, and its mass is 65. The polaron's binding and mass count as no value, since so strongly coupled a carrier may well trap itself and hop, which a large polaron's model doesn't describe.", "Holes, at a point near k = (0.27, 0.27, 0.48): the conductivity mass is 2.5, and α uses ⟨√m⟩² = 2.7. Summed over the polar modes, α is 5.66, and with a mean phonon of 59 meV the length √(ħ/2mω) is 4.9 Å. The polaron is bound by 371 meV, and its mass is 18. With the band's anisotropy, the coupling adds to the polaron's mass, to first order, as α = 6.65 would in a round band. By direction and band, the masses run from about 1.4 to 11 or more, so one mass stands for them only roughly. The polaron's binding and mass count as no value, since so strongly coupled a carrier may well trap itself and hop, which a large polaron's model doesn't describe.", "Each band within 0.12 eV of an edge is calculated out to 0.4 Å⁻¹ from it, and interpolated smoothly between the calculated directions. The conductivity mass is from the carriers' mean squared speed in those bands, by Boltzmann's weights. Their kT is set to two fifths of the phonons' energy, so that a parabolic band's current would be carried at that energy.", "For the coupling and the range of masses, a band is taken as a parabola in each direction, which understates α and the polaron's mass where it flattens further out. Where it doesn't reach the phonons' energy, the parabola is fitted where it comes nearest to that, and is rough. In the coupling, a split-off band counts by its Boltzmann factor at 300 K, or is left out if it's over 0.04 eV away and flat in some direction. A polaron's mass is the conductivity mass times the factor that Feynman's whole solution gives for the ellipsoid that best fits its band."]}, "run_times": {"this_property": ["r²SCAN DFPT Γ-point phonons, permittivity and Born charges with their ground state (6 atoms, 96 k-points): 45 s on 4 vCPUs (AMD EPYC).", "r²SCAN single point with band energies, 3 runs (6 atoms, 96 k-points): from 4 s (bands at 91 k-points) to 6 s (bands at 190 k-points) on 4 vCPUs (AMD EPYC), summing to 15 s.", "Together these used 4.0 vCPU-minutes."]}}